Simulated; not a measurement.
{"formula": "WP4O13", "space_group": "P-1", "property": "band gap under pressure", "method": {"name": "r²SCAN+rVV10, from cells of slightly less and more volume with the shape and atoms relaxed, at 0 K", "program": "dft", "known_error": "In our tests of r²SCAN on nine mostly stiff crystals without moments, the gap's dE/d ln V was on average 1.0 eV from the measured one and its dE/dP 7 meV per GPa, though a soft crystal's error per GPa can be many times that."}, "notes": ["Its molecules, chains or layers are only weakly bound to one another, so the modulus, and any slope per GPa, is rough.", "The slopes leave out spin–orbit coupling, which can change them.", "The remaining notes are on the crystal's structure and ground state.", "The gap in r²SCAN+rVV10 is typically 20 to 30% too narrow, by our tests."], "caution": "Some of these results are doubtful; see the notes after them.", "structure": {"cell": {"a": 5.08, "b": 7.75, "c": 11.802, "alpha": 82.84, "beta": 79.74, "gamma": 84.91}, "sites": [["W", "2i", 0.0889, 0.0448, 0.2711], ["P", "2i", 0.0437, 0.3621, 0.6978], ["P", "2i", 0.3077, 0.1278, 0.8655], ["P", "2i", 0.3748, 0.409, 0.1995], ["P", "2i", 0.4821, 0.2071, 0.4134], ["O", "2i", 0.0418, 0.8084, 0.339], ["O", "2i", 0.0808, 0.0117, 0.8501], ["O", "2i", 0.1083, 0.5089, 0.612], ["O", "2i", 0.1581, 0.273, 0.2033], ["O", "2i", 0.2064, 0.5912, 0.2015], ["O", "2i", 0.2501, 0.0949, 0.3962], ["O", "2i", 0.2538, 0.8839, 0.6513], ["O", "2i", 0.2694, 0.2951, 0.7734], ["O", "2i", 0.3134, 0.1689, 0.981], ["O", "2i", 0.3897, 0.601, 0.889], ["O", "2i", 0.4296, 0.9665, 0.1957], ["O", "2i", 0.4365, 0.3788, 0.3297], ["O", "2i", 0.4883, 0.2282, 0.5331]], "relaxed_in": "r²SCAN+rVV10", "starting_structure": "a calculated one from the Materials Project"}, "values": {"gap_slope_with_pressure_meV_per_GPa": -27.3, "gap_slope_with_log_volume_eV": 0.63, "least_direct_gap_slope_with_log_volume_eV": 0.61, "hydrostatic_bulk_modulus_GPa": 22.9}, "ground_state": {"method": "r²SCAN+rVV10", "program": "dft", "energy_above_hull_meV_per_atom": 75, "band_gap_eV": 2.38, "band_gap_with_spin_orbit_eV": 2.3, "magnetic_order": "none"}, "notes_on_the_results": {"notes": ["With 2% less and more volume (steps of 0.02 in ln V), and the shape and atoms relaxed, the pressure changes by +0.52 and −0.39 GPa, which is a bulk modulus of 22.9 GPa. Each 1% of volume changes a by 0.07%, b by 0.25% and c by 0.71%, and the angles too.", "The r²SCAN+rVV10 gap changes by −11 meV when squeezed and by +14 meV when stretched, so dE/d ln V is 0.63 eV and dE/dP is −27.3 meV per GPa.", "The gap stays direct, so the least direct gap has nearly the same slope.", "A slope of under 1 eV in the volume is within the method's error, so even its sign is unsure.", "The remaining notes are on the crystal's structure and ground state.", "The crystal's relaxation began in space group P1 with 36 atoms in the primitive cell, and ended within 0.03 Å of the higher symmetry of space group P-1."]}, "run_times": {"this_property": ["r²SCAN+rVV10 relaxation in a fixed cell, 11 runs (36 atoms, 108 k-points): from 30 s (1 step) to 5.3 min (7 steps) on 16 vCPUs, summing to 20 min.", "r²SCAN+rVV10 single point with band energies, 3 runs (36 atoms, 24 k-points): from 10 s (bands at 42 k-points) to 16 s (bands at 43 k-points) on 16 vCPUs (AMD EPYC), summing to 38 s.", "Together these used 5.4 vCPU-hours."]}}